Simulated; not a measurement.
{"formula": "Fe2CoAl", "space_group": "Immm", "property": "surface energy and work function", "of": {"face": "(1 1 2)", "termination": "Fe2CoAl, with Fe2CoAl at 2.04 Å beneath it as cut"}, "method": {"name": "r²SCAN on a slab", "program": "dft", "known_error": "In our r²SCAN tests on four faces of Fe and Ni, work functions were 0.25 to 1.0 eV too low, and Fe's mean surface energy matched measurement; other magnets' are untested."}, "notes": ["The slab was started in the crystal's magnetic order, and no other was tried at the face.", "The surface stress is rough: in our test on one face of a metal, it went from 0.8 to 1.9 N/m with the mesh and the thickness.", "The moments are sizes, for each element's outermost atoms, however deep those lie. Each is within a sphere whose radius is about 0.4 of its atom's shortest bond, so a change in that bond at the face changes the value by that alone.", "The cut breaks 17.2 Fe–Al (2.59 to 2.78 Å), 17.2 Fe–Fe (2.48 to 2.91 Å), 8.6 Co–Al (2.47 Å), 8.6 Fe–Co (2.42 Å) and 4.3 Al–Al (2.91 Å) bonds per nm², for the two new faces together.", "The slab is bare and stoichiometric. A learned potential (PET-OMat) chose its cut and starting positions, from which r²SCAN relaxed it. A reconstruction may have been missed, and no other thickness was tried.", "The remaining notes are on the crystal's structure and ground state.", "r²SCAN puts the magnetic metals Cr, Fe and Co too low in energy beside many of their compounds, so one that has been made can seem unstable, most of all where that element is among its competing phases.", "r²SCAN can give a metal moments that are too large, or that the real one lacks, and can choose the wrong order."], "structure": {"cell": {"a": 2.912, "b": 3.996, "c": 8.152}, "sites": [["Fe", "4i", 0, 0, 0.2376], ["Co", "2b", 0, 0.5, 0.5], ["Al", "2d", 0.5, 0, 0.5]], "relaxed_in": "r²SCAN", "starting_structure": "a calculated one from the Alexandria database", "slab": {"atoms": 24, "thickness_A": 12.2, "surface_cell": {"a": 4.77, "b": 4.94, "gamma": 80.9}}}, "values": {"surface_energy_J_per_m2": 2.26, "work_function_eV": 4.74, "tensile_surface_stress_averaged_over_directions_N_per_m": 1.7, "outer_atoms_move_out_from_slab_middle_A": {"Fe": -0.04, "Co": -0.08, "Al": 0.07}, "moment_within_spheres_of_topmost_atoms_μB": {"Fe": 2.87, "Co": 1.67}, "their_moment_within_spheres_in_the_crystal_μB": {"Fe": 2.7, "Co": 1.55}}, "ground_state": {"method": "r²SCAN", "program": "dft", "energy_above_hull_meV_per_atom": 51, "magnetic_order": "ferromagnetic"}, "run_times": {"this_property": ["The learned potential PET-OMat, first guess at the structure, which DFT may not use (4 atoms): 8 s on 4 vCPUs (AMD EPYC).", "The learned potential PET-OMat, screening and relaxations of candidate slabs, 3 runs (at most 96 atoms): from 27 s (1 face) to 94 s (13 faces) on 16 vCPUs (AMD EPYC), summing to 2.5 min.", "r²SCAN relaxation in a fixed cell (24 atoms, 64 k-points, spin-polarised, cell with vacuum, 5 steps): 5 s on one H100 GPU.", "r²SCAN relaxation in a fixed cell, 2 runs (12 atoms, spin-polarised, cell with vacuum): 82 s (130 k-points, 5 steps) and 3.1 min (104 k-points, 4 steps) on 4 vCPUs.", "r²SCAN relaxation in a fixed cell (24 atoms, 52 k-points, spin-polarised, cell with vacuum, 6 steps): 77 s on 16 vCPUs (AMD EPYC).", "r²SCAN single point, 4 runs (spin-polarised): from 22 s (4 atoms, 4,256 k-points) to 1.7 min (24 atoms, 132 k-points, cell with vacuum) on 16 vCPUs, summing to 3.8 min.", "r²SCAN single point, 4 runs (spin-polarised): from 35 s (4 atoms, 19×19×19 k-mesh) to 3.1 min (12 atoms, 266 k-points, cell with vacuum) on 4 vCPUs, summing to 7.9 min.", "Together these used 2.8 vCPU-hours and 5 s of an H100.", "These runs were for 4 cuts of its faces together."]}}